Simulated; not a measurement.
{"formula": "Na2IrBr6", "space_group": "P-31m", "property": "band gap", "method": {"name": "HSE06, without phonons or spin–orbit coupling", "program": "The DFT code (and the DFT code for the ground state's spin–orbit coupling)", "known_error": "In our one test on a magnet of a 4d or 5d metal HSE06's gap was about 2 eV wider than the measured one, and in 44 magnetic insulators of 3d metals it missed by 0.7 eV on average."}, "notes": ["The least direct gap is taken within one spin.", "HSE06 with spin–orbit coupling isn't set up here for magnets.", "Spin–orbit coupling, which is left out, may change this gap.", "An atomic sphere holds only a third to three quarters of a 4d or 5d ion's spin.", "The remaining notes are on the crystal's structure and ground state.", "The ground state's two gaps alone don't show whether spin–orbit coupling has inverted the bands.", "Without a U, r²SCAN+rVV10 can turn an insulating oxide or halide with moments into a metal.", "The magnetic orders were compared without spin–orbit coupling, which is strong on Ir, and can change which is lowest.", "r²SCAN+rVV10 can give a metal moments that are too large, or that the real one lacks, and can choose the wrong order."], "caution": "The crystal's structure or ground state is in some doubt; see the notes after the results.", "structure": {"cell": {"a": 6.972, "c": 6.109}, "sites": [["Na", "2c", "1/3", "2/3", 0], ["Ir", "1a", 0, 0, 0], ["Br", "6k", 0.2888, 0, 0.2393]], "relaxed_in": "r²SCAN+rVV10", "starting_structure": "a calculated one, made by putting other elements into a structure from the Materials Project or the Crystallography Open Database and relaxing it with the learned potential PET-OMat"}, "values": {"band_gap_eV": 0.55, "gap_type": "indirect", "valence_top_at": "M", "conduction_bottom_at": "Γ", "least_direct_gap_eV": 0.77, "least_direct_gap_at": "M", "band_gap_with_spin_orbit_eV": null, "sizes_of_the_largest_moments_within_atomic_spheres_μB": {"Ir": 0.63}}, "ground_state": {"method": "r²SCAN+rVV10", "program": "The DFT code, and the DFT code for spin–orbit coupling, in r²SCAN's locally collinear form", "energy_above_hull_meV_per_atom": 50, "band_gap_eV": 0.0, "band_gap_with_spin_orbit_eV": 0.22, "magnetic_order": "ferromagnetic"}, "notes_on_the_results": {"notes": ["Both edges belong to the minority spin.", "The structure was relaxed as a metal's, since r²SCAN+rVV10 leaves it no gap.", "The remaining notes are on the crystal's structure and ground state.", "The Ir ions lie on a symmetry axis and, by a rough count from the net moment, may have their d level partly filled. Uniform strains that split it led to no clearly lower state, but no run started from a Jahn–Teller distortion that alternates from ion to ion. So r²SCAN+rVV10 could have missed a gap that needs such a distortion, or an order of the orbitals or charges.", "Spin–orbit coupling takes the ground state's largest spin moment from 0.49 to 0.06 μB.", "The run with the coupling has a gap of 0.22 eV, and the ground state has none without it, where one under 0.05 eV counts as none.", "With spin–orbit coupling, Ir's spin density can point many ways within each atom, and r²SCAN has no unique form for that. The run with it takes the locally collinear form, which follows the spin's direction at each point. The gap and Ir's spin can depend strongly on that choice, and on the code. The projected form, which is the DFT code's default and takes only the spin along one axis, tends to give narrower gaps, and the multicollinear form wider ones. None is known to be the most accurate."]}, "run_times": {"this_property": ["HSE06 single point with band energies, 2 runs (9 atoms, 80 k-points, spin-polarised): 52 s (bands at 9 k-points) and 53 s (bands at 6 k-points) on 16 vCPUs (Intel Xeon).", "HSE06 single point with band energies (9 atoms, 80 k-points, bands at 9 k-points, spin-polarised): 62 s on 32 vCPUs (Intel Xeon).", "PBEsol+U single point, 6 runs (9 atoms, 12 k-points, spin-polarised): 6 to 8 s each on 4 vCPUs (Intel Xeon), summing to 40 s.", "PBEsol+U search for the lowest filling of the orbitals (9 atoms, 12 k-points, spin-polarised, light settings): 7 s on 4 vCPUs (Intel Xeon).", "Together these used 64 vCPU-minutes."]}}